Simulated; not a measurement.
{"formula": "Rb2NpCl2F4", "space_group": "C2/m", "property": "relaxed structure and formation energy", "method": {"name": "r²SCAN+rVV10", "program": "dft", "known_error": "On compounds of Pa to Cm in our tests, with or without rVV10, it missed over 50 measured formation enthalpies by 0.07 to 0.08 eV per atom and 147 volumes by 2.2% on average."}, "notes": ["A learned potential took the relaxation's first steps, and DFT finished it. No distortion of lower symmetry was looked for, except any that an order of spins or orbitals brings, so the crystal may be unstable against one.", "The values with spin–orbit coupling rest on a further run, with no atom moved and the spins started along c. All the others leave it out. With Pa to Cm we haven't tested the coupling's effect on the formation energy against measurement, and it can differ much between functionals and between programs.", "The hull is built from a list of measured and predicted phases of these elements, in the same method. Most of those were relaxed by a learned potential and then loosely by DFT, which in a few left the potential's cell as it was.", "In our tests the cohesive energies of Th to Cm missed by up to 1 eV per atom.", "The formation energy is relative to bcc Rb, α-Np, Cl₂ molecules and F₂ molecules.", "Our list of phases has no other structure of this formula, so none was compared.", "A partly filled 5f shell has several states in r²SCAN, and a calculation can end in one that is up to 0.1 eV per atom above the lowest, with another gap and another ranking of the magnetic orders. An order of the 5f electrons can distort a crystal far more here than it really does: in our tests it strained a cubic one by 3.5%.", "The moments on neptunium are the spins alone, without the orbital moment, which opposes the spin and is usually as large or larger. The real moments on neptunium, and their order, may be quite different, or they may vanish.", "Neptunium has no stable isotope, so this crystal is radioactive.", "r²SCAN+rVV10 can choose the wrong magnetic order, or give one to a crystal that really has none."], "caution": "Some of these results are doubtful; see the notes after them.", "values": {"formation_energy_eV_per_atom": -3.123, "energy_above_hull_meV_per_atom": 128, "cohesive_energy_eV_per_atom": 4.54, "band_gap_eV": 1.63, "gap_is_direct": true, "least_direct_gap_eV": 1.63, "density_g_per_cm3": 4.13, "volume_Å3_per_atom": 24.76, "magnetic_order": "ferromagnetic", "kind_of_order_is_decided_in_this_method": false, "net_moment_μB_per_formula_unit": 3.0, "formation_energy_with_spin_orbit_eV_per_atom": -3.143, "band_gap_with_spin_orbit_eV": 1.75, "dimensions_of_bonding": 3, "is_polar": false, "nearest_neighbours_Å": {"Np–F": 2.14, "Np–Cl": 2.66, "Rb–F": 2.84}, "neighbours": {"Rb": "4 F (2 at 2.84 and 2 at 2.90 Å) and 3 Cl (1 at 3.29 and 2 at 3.48 Å) [1 more Cl at 3.75 Å]", "Np": "4 F at 2.14 Å and 2 Cl at 2.66 Å [NpF₄Cl₂ octahedron, angles 85 to 95°]", "Cl": "1 Np at 2.66 Å and 3 Rb (1 at 3.29 and 2 at 3.48 Å)", "F": "1 Np at 2.14 Å and 2 Rb at 2.84 and 2.90 Å"}, "shortest_distances_of_other_pairs_Å": {"Rb–Np": 3.95}, "lowest_mixture_of_other_formulas": [{"formula": "RbNp3F13", "space_group": "Pmc2_1", "share_of_atoms": 0.581, "formation_energy_eV_per_atom": -3.943, "structure_is_by_analogy": true}, {"formula": "RbCl", "space_group": "Pm-3m", "share_of_atoms": 0.342, "formation_energy_eV_per_atom": -2.282, "structure_is_from": "the Materials Project"}, {"formula": "Rb2NpCl6", "space_group": "P6_3mc", "share_of_atoms": 0.077, "formation_energy_eV_per_atom": -2.336, "structure_is_by_analogy": true}], "energy_above_that_mixture_meV_per_atom": 128}, "structure": {"cell": {"a": 11.629, "b": 6.593, "c": 7.021, "beta": 124.1}, "sites": [["Rb", "4i", 0.2416, 0, 0.6795], ["Np", "2a", 0, 0, 0], ["Cl", "4i", 0.2708, 0, 0.1733], ["F", "8j", 0.0532, 0.2221, 0.2588]], "relaxed_in": "r²SCAN+rVV10", "before_relaxation": {"source": "a calculated one from the Alexandria database", "space_group": "I4/mmm", "cell": {"a": 6.916, "c": 10.051}, "sites": [["Rb", "4d", 0, 0.5, 0.25], ["Np", "2a", 0, 0, 0], ["Cl", "4e", 0, 0, 0.2673], ["F", "8h", 0.2168, 0.2168, 0]]}}, "notes_on_the_results": {"notes": ["The lowest orders that were compared lie within 1 meV per magnetic atom of each other, so in this method the crystal would order only below about 10 K, if at all, unless other pairs of spins couple more strongly.", "The crystal's relaxation began in space group I4/mmm with 9 atoms in the primitive cell, and didn't keep that symmetry.", "The RbCl in the mixture lies 5 meV per atom below its usual form, which is in space group Fm-3m (COD 9009736).", "The magnetic order is undecided, since the lowest states are too close to rank with confidence.", "The band gap is direct, at the zone-boundary point k = (1, 0, 0). Both edges of the gap belong to the majority spin. r²SCAN puts the filled 5f levels of neptunium too high and the empty ones too low, so the real gap may be much wider than r²SCAN's, as it was by 1.5 to 2 eV in our tests of three dioxides. Here k is in the reciprocal axes of the conventional cell."]}, "run_times": {"relaxation_and_ground_state": ["The learned potential PET-OMat, first guess at the structure, which DFT may not use (9 atoms): 6 s on 4 vCPUs (AMD EPYC).", "r²SCAN+rVV10 single point, 8 runs: from 16 s (9 atoms, 75 k-points, light settings) to 78 s (9 atoms, 192 k-points, spin-polarised) on 4 vCPUs (Intel Xeon), summing to 4.8 min.", "r²SCAN+rVV10 single point, 5 runs (spin-polarised): from 15 s (18 atoms, 32 k-points, light settings) to 2.5 min (18 atoms, 108 k-points) on 16 vCPUs (Intel Xeon), summing to 5.2 min.", "r²SCAN+rVV10 relaxation, 3 runs (spin-polarised): from 18 s (9 atoms, 75 k-points, 2 steps) to 21 min (18 atoms, 108 k-points, 21 steps) on 16 vCPUs (Intel Xeon), summing to 23 min.", "r²SCAN+rVV10 single point with band energies, 2 runs (9 atoms, 180 k-points, spin-polarised): 55 s (bands at 91 k-points) and 57 s (bands at 6 k-points) on 16 vCPUs (Intel Xeon).", "r²SCAN+rVV10 single point with band energies (9 atoms, 3×3×3 k-mesh, bands at 15 k-points, spin-polarised): 99 s on 4 vCPUs (Intel Xeon).", "r²SCAN+rVV10+SOC single point with band energies, 2 runs (9 atoms, 3×3×3 k-mesh): 93 s (bands at 15 k-points) and 94 s (with a search for the band edges over many further k-points) on 16 vCPUs.", "Together these used 9.2 vCPU-hours."]}}